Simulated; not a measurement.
{"formula": "PrCd3P3", "space_group": "P6_3/mmc", "property": "large polarons", "method": {"name": "r²SCAN, by Fröhlich's model and Feynman's solution of it, from the band masses, the Born charges and the vibrations at Γ", "program": "our DFT code", "known_error": "In our tests on six simple semiconductors and halides, the electrons' coupling lay within 20% of the value that follows from measurements in five (listed by Devreese, arXiv:cond-mat/0004497) and was half of it in CuCl (whose measured phonon we took from memory), and holes, edges of d or f bands and compounds of Pb, Bi or Po weren't tested; none of those tests used our PAW files with 4f in the core."}, "notes": ["With 4f held in the core, the band edges are those of the other electrons, and the real crystal may have a 4f level between them.", "Masses are in electron masses, at the polar phonons' energy from each band edge, and α is the Fröhlich coupling. The model leaves out short-range forces, which can trap a carrier whatever its α.", "The remaining notes are on the crystal's structure and ground state.", "Pr is calculated as trivalent, with its 4f electrons held in the core, so their moment and levels are left out. Its PAW file is pslibrary's, regenerated with an added f projector that was set by agreement with VASP."], "caution": "Some of these results are doubtful; see the notes after them.", "structure": {"cell": {"a": 4.294, "c": 21.169}, "sites": [["Pr", "2a", 0, 0, 0], ["Cd", "2c", "1/3", "2/3", 0.25], ["Cd", "4f", "1/3", "2/3", 0.6274], ["P", "2d", "1/3", "2/3", 0.75], ["P", "4f", "1/3", "2/3", 0.0792]], "relaxed_in": "r²SCAN", "starting_structure": "a measured one from the Crystallography Open Database"}, "values": {"electron_frohlich_coupling": null, "electron_polaron_binding_meV": null, "electron_polaron_mass_m_e": null, "hole_frohlich_coupling": null, "hole_polaron_binding_meV": null, "hole_polaron_mass_m_e": null, "mean_longitudinal_polar_phonon_meV": null}, "ground_state": {"method": "r²SCAN", "program": "our DFT code", "energy_above_hull_meV_per_atom": 0, "magnetic_order_without_4f_moments": "none"}, "notes_on_the_results": {"notes": ["A polar vibration is so soft that the coupling depends on small errors in the forces. The lowest polar one lies at 12 cm⁻¹, and its kinetic energy is 73% Cd and 21% P. Adding (2.5 meV)² to the square of each vibration's energy changes the coupling by more than our limit of 8%.", "ε∞ is 12.06 and ε₀ is 28.2, and 1/ε∞ − 1/ε₀, as a mean over directions, is 0.0474. The longitudinal polar modes that screen most lie between 5 and 40 meV. One mean stands for them only roughly. Of all this, only ε∞ counts as a value.", "Electrons, at M: the conductivity mass is 0.50, and α uses ⟨√m⟩² = 0.58. Summed over the polar modes, α is 0.96, and with a mean phonon of 23 meV the length √(ħ/2mω) is 16.9 Å. The polaron is bound by 22.5 meV, and its mass is 0.61. With the band's anisotropy, the coupling is taken to add to the polaron's mass as α = 1.13 would in a round band. By direction and band, the masses run from about 0.27 to 1.5 or more, so one mass stands for them only roughly. None of these numbers for the electrons counts as a value, since they rest on that soft vibration.", "Holes, at Γ: the conductivity mass is 0.44, and α uses ⟨√m⟩² = 0.38, over 2 bands. Summed over the polar modes, α is 0.79, and with a mean phonon of 23 meV the length √(ħ/2mω) is 20.8 Å. The polaron is bound by 18.4 meV, and its mass is 0.51. By direction and band, the masses run from about 0.10 to 0.91 or more, so one mass stands for them only roughly. None of these numbers for the holes counts as a value, since they rest on that soft vibration.", "The lowest vibration at Γ, at 11 cm⁻¹, is too near zero to tell whether the crystal would distort.", "With so narrow a calculated gap, ε∞ and a light band's mass can be far off, and the polarons' values with them.", "The remaining notes are on the crystal's structure and ground state.", "At its size, the gap in r²SCAN is typically 20 to 40% too narrow, by our tests, and can be under half the real one."]}, "run_times": {"this_property": ["Our DFT code, r²SCAN DFPT Γ-point phonons, permittivity and Born charges with their ground state (14 atoms, 98 k-points, 784-point k-mesh for the field's response in a reduced basis): 8.0 min on 16 vCPUs (AMD EPYC).", "Our DFT code, r²SCAN DFPT Γ-point phonons with their ground state (14 atoms, 432 k-points): 12 min on 16 vCPUs (AMD EPYC).", "Our DFT code, r²SCAN single point with band energies, 2 runs (14 atoms, 98 k-points): 9 s (bands at 49 k-points) and 10 s (bands at 42 k-points) on 16 vCPUs (AMD EPYC).", "Together these used 5.4 vCPU-hours."]}}